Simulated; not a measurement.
{"formula": "NbOI2", "space_group": "C2", "property": "surface energy and band edges", "of": {"face": "(4 0 1)", "termination": "I, with I at 1.12 Å, NbO at 2.60 Å, I at 2.99 Å and NbO at 3.84 Å beneath it as cut"}, "method": {"name": "r²SCAN+rVV10 on a slab, with HSE06 for the band edges that are marked so", "program": "dft", "known_error": "In our tests on ten faces, ionisation energies were on average 0.4 eV off in HSE06 and 0.8 in r²SCAN, and up to 1.1 and 1.7 too low (MgO), and seven faces' affinities 0.3 and 0.4 eV off on average, and up to 0.9 and 1.2; the surface energy is untested."}, "notes": ["Layers, chains or molecules can stay where the learned potential left them, with forces under the limit, so the outer atoms' moves are unsure.", "The cut isn't flat, but goes round some atoms.", "The cut breaks 2.8 Nb–I (2.90 Å) bonds per nm², for the two new faces together.", "The slab is bare and stoichiometric. A learned potential (PET-OMat) chose its cut and starting positions, from which r²SCAN+rVV10 relaxed it, with its middle held. A reconstruction may have been missed.", "The values leave out spin–orbit coupling."], "caution": "The crystal's structure or ground state is in some doubt; see the notes after the results.", "values": {"surface_energy_J_per_m2": 0.34, "ionisation_energy_eV": 5.76, "electron_affinity_eV": 4.69, "ionisation_energy_hse06_eV": 6.16, "electron_affinity_hse06_eV": 4.46, "gap_at_face_eV": 1.06, "tensile_surface_stress_averaged_over_directions_N_per_m": 0.3, "outer_atoms_move_out_from_slab_middle_A": {"I": -0.51}}, "structure": {"cell": {"a": 15.341, "b": 3.898, "c": 7.527, "beta": 105.36}, "sites": [["Nb", "4c", 0.0005, 0, 0.2924], ["O", "4c", 0.0008, 0.4703, 0.2877], ["I", "4c", 0.1275, 0.9622, 0.0677], ["I", "4c", 0.1546, 0.9665, 0.5856]], "relaxed_in": "r²SCAN+rVV10", "starting_structure": "a calculated one from the Materials Project", "slab": {"atoms": 48, "thickness_A": 17.9, "surface_cell": {"a": 3.9, "b": 18.72, "gamma": 84.0}}}, "ground_state": {"method": "r²SCAN+rVV10", "program": "dft", "energy_above_hull_meV_per_atom": 0, "magnetic_order": "none"}, "notes_on_the_results": {"notes": ["The remaining notes are on the crystal's structure and ground state.", "At its size, the gap in r²SCAN+rVV10 is typically 20 to 40% too narrow, by our tests, and can be under half the real one."]}, "run_times": {"this_property": ["The learned potential PET-OMat, first guess at the structure, which DFT may not use (8 atoms): 7 s on 4 vCPUs (AMD EPYC).", "The learned potential PET-OMat, screening and relaxations of candidate slabs, 2 runs (at most 128 atoms): 50 s (1 face) and 2.2 min (14 faces) on 16 vCPUs (Intel Xeon).", "r²SCAN+rVV10 relaxation in a fixed cell, 4 runs (cell with vacuum): from 12 s (16 atoms, 15 k-points, 4 steps) to 60 s (48 atoms, 5 k-points, 8 steps) on 16 vCPUs (AMD EPYC), summing to 2.4 min.", "r²SCAN+rVV10 single point, 4 runs: from 13 s (16 atoms, 8 k-points, cell with vacuum) to 23 s (16 atoms, 18 k-points, cell with vacuum) on 4 vCPUs (AMD EPYC), summing to 73 s.", "r²SCAN+rVV10 single point, 4 runs (cell with vacuum): from 13 s (24 atoms, 18 k-points) to 2.1 min (48 atoms, 12 k-points) on 16 vCPUs, summing to 3.2 min.", "r²SCAN+rVV10 single point with band energies, 2 runs (cell with vacuum): 31 s (24 atoms, 18 k-points, bands at 26 k-points) and 99 s (48 atoms, 12 k-points, bands at 16 k-points) on 16 vCPUs (AMD EPYC).", "r²SCAN+rVV10 single point with band energies, 2 runs (8 atoms, bands at 1 k-point): 9 s (36 k-points) and 14 s (80 k-points) on 4 vCPUs (AMD EPYC).", "HSE06 single point with band energies (8 atoms, 80 k-points, bands at 2 k-points): 35 s on 16 vCPUs (AMD EPYC).", "HSE06 single point, 2 runs (cell with vacuum): 29 s (16 atoms, 8 k-points) and 1.8 min (32 atoms, 4 k-points) on 16 vCPUs.", "Together these used 3.8 vCPU-hours.", "These runs were for 2 cuts of its faces together."]}}